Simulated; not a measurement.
{"formula": "Co2TiAl", "space_group": "Fm-3m", "property": "relaxed structure and ground state", "method": {"name": "LAK", "program": "VASP 6.6.1", "in_general": "The crystal is relaxed with density functional theory in VASP, a plane-wave PAW code, using LAK, a meta-GGA functional, with spin. DFT starts from a learned potential's guess (PET-MAD or PET-OMat) where that lies near the starting structure, and from the starting structure too where the guess goes far. A few collinear magnetic orders are tried wherever a moment survives, and the relaxation keeps the starting symmetry unless such an order lowers it. All this is at 0 K, for perfectly ordered crystals, without zero-point energy, spin–orbit coupling, a Hubbard U or long-range dispersion forces. VASP gives the energies, forces and stresses, and our own optimiser moves the atoms and the cell, with the stress corrected for the finite cutoff."}, "values": {"volume_Å3_per_atom": 12.96, "density_g_per_cm3": 6.17, "formation_energy_eV_per_atom": -0.514, "band_gap_eV": 0.0, "magnetic_order": "antiferromagnetic", "net_spin_moment_μB_per_formula_unit": 0.0, "largest_atomic_spin_moment_μB": 1.43}, "structure": {"cell": {"a": 5.919}, "sites": [["Co", "8c", 0.25, 0.25, 0.25], ["Ti", "4a", 0, 0, 0], ["Al", "4b", 0.5, 0.5, 0.5]], "relaxed_in": "LAK", "starting_structure": "a calculated one from the Materials Project", "before_relaxation": {"space_group": "Fm-3m", "cell": {"a": 5.799}, "sites": [["Co", "8c", 0.25, 0.25, 0.25], ["Ti", "4a", 0, 0, 0], ["Al", "4b", 0.5, 0.5, 0.5]]}}, "notes_on_the_results": {"notes": ["Relaxed Co₂TiAl: space group Fm-3m, 4 atoms in the primitive cell, 12.96 Å³ per atom, 6.17 g/cm³", "Neighbours: Co has 4 Al at 2.56 Å, 4 Ti at 2.56 Å and 6 Co at 2.96 Å. Ti has 8 Co at 2.56 Å and 6 Al at 2.96 Å. Al has 8 Co at 2.56 Å and 6 Ti at 2.96 Å.", "Formation energy: −0.514 eV per atom, from ferromagnetic fcc Co (space group Fm-3m; LAK puts this form 66 meV per atom lower than hcp Co), ω-Ti (space group P6/mmm, ferrimagnetic in LAK, unlike the real metal; LAK puts this form 16 meV per atom lower than hcp Ti) and fcc Al (space group Fm-3m).", "Magnetism: antiferromagnetic, with no net moment. Spins are opposed in 1/3 of the Co–Co pairs at 2.96 Å and in 2/3 at 4.19 Å. The spins form alternating (100) layers, 3.0 Å apart. The moments within atomic spheres, whose radii are about 0.4 of each atom's shortest bond and so grow with it, are Co ±1.43 μB.", "This is the lowest state found from nine collinear starts. On the structure relaxed from parallel spins, rougher runs with fewer k-points give the states these energies in meV per Co, by the share of pairs that are opposed: this order (1/3 of Co–Co at 2.95 Å), −79; half of Co–Co at 2.95 Å, −0.7; Co opposed to Ti (all of Co–Ti at 2.55 Å and none of Co–Co at 2.95 Å) (1.1 μB on Co and 0.5 μB on Ti), 0. With each relaxed and with the full k-points, this state lies 87 meV per Co below the state that parallel spins led to. Some spins of a parallel start turned over by themselves, so there is no relaxed parallel state to compare with. The list leaves out further states, from +43 up.", "This order strains the crystal by up to 2.0%, which is averaged out in the structure above.", "Band gap (LAK): none, so it is a metal. The density of states at the Fermi level, averaged over about 0.1 eV, is 0.23 per eV per atom."]}, "run_times": {"this_calculation": ["VASP, LAK single point, 12 runs (light settings): from 59 s (4 atoms, 432 k-points) to 12 min (8 atoms, 216 k-points, spin-polarised) on 4 vCPUs (AMD EPYC), summing to 69 min.", "VASP, LAK single point (8 atoms, 490 k-points, spin-polarised): 6.7 min on 16 vCPUs (Intel Xeon).", "The learned potential PET-OMat, finite-difference Hessian to precondition DFT's relaxation, 3 runs: from 8 s (4 atoms) to 9 s (8 atoms) on 4 vCPUs (Intel Xeon), summing to 26 s.", "VASP, LAK relaxation (4 atoms, 432 k-points, spin-polarised, 4 steps): 6.5 min on 4 vCPUs (AMD EPYC).", "VASP, LAK relaxation, 2 runs (spin-polarised): 5.7 min (4 atoms, 13×13×13 k-mesh, 3 steps) and 12 min (8 atoms, 245 k-points, 5 steps) on 16 vCPUs.", "VASP, LAK single point with band energies (8 atoms, 490 k-points, bands at 123 k-points, spin-polarised): 9.7 min on 16 vCPUs (Intel Xeon).", "Together these used 14 vCPU-hours."]}}